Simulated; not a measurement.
{"formula": "Pd3IrSe8", "space_group": "R-3m", "property": "optical response and colour of a metal", "method": {"name": "r²SCAN+rVV10", "program": "dft", "known_error": "In our tests on 21 metals, its reflectance near 633 nm missed the measured one by 4 percentage points in the median, but by 19 to 28 in copper, TiN and AuAl₂, and in an earlier test by 38 in VN."}, "notes": ["The spectrum is that of independent particles, without local fields or spin–orbit coupling. The free electrons' damping isn't calculated, but taken as 0.1 eV. The transitions between bands are smeared by 0.1 eV, and their lifetimes, which would smooth peaks and dips, are left out.", "A reflectance is a flat surface's at normal incidence, and the colour is that of its mirror reflection in daylight. They and ε are means over polarisations. The film is free-standing and has that mean ε, and the sunlight is AM1.5G. The sphere is far smaller than the wavelength, and a value for a range is a mean over photon energy.", "Local fields would change ε most for light polarised perpendicular to its layers.", "The lowest plasmon is taken as the first energy at which ε₁ rises through zero with an ε₂ under 2, or under 5 if that zero is sharp. The strongest peak of energy loss can lie far higher. Over 8 eV ε₁ often grazes zero, so the plasmon can be many eV wide, and another zero could have counted. Its energy hasn't been tested against measurement."], "structure": {"cell": {"a": 7.37, "c": 16.496}, "sites": [["Pd", "9d", 0.5, 0, 0.5], ["Ir", "3b", 0, 0, 0.5], ["Se", "6c", 0, 0, 0.2464], ["Se", "18h", 0.1646, 0.8354, 0.5798]], "relaxed_in": "r²SCAN+rVV10", "starting_structure": "a calculated one from the Alexandria database"}, "values": {"unscreened_plasma_energy_of_free_electrons_eV": 2.21, "least_unscreened_plasma_energy_over_polarisations_eV": 1.62, "polarisation_of_plasmon_and_onset": "across c", "lowest_plasmon_eV": 20.12, "interband_onset_eV": null, "reflectance_percent": {"450 nm": 43, "550 nm": 48, "633 nm": 50, "650 nm": 50}, "permittivity_at_633_nm": {"ε1": 3.1, "ε2": 19}, "interband_ε2": {"0.5 eV": 42, "0.75 eV": 21, "1 eV": 22, "1.25 eV": 17, "1.5 eV": 20, "2 eV": 19, "3 eV": 11, "5 eV": 5.0}, "colour_CIELAB": {"L*": 75, "a*": 1, "b*": 5, "C*": 5}, "sunlight_absorbed_by_an_opaque_piece_percent": 51, "daylight_through_a_10_nm_film_percent": 28, "width_of_hyperbolic_range_eV": 0.0, "absorption_of_a_small_sphere_in_water_um2_per_um3": {"400 to 700 nm": 17, "700 to 1350 nm": 5.3}, "mean_interband_ε2_from_800_to_2500_nm": 22}, "ground_state": {"method": "r²SCAN+rVV10", "program": "dft", "energy_above_hull_meV_per_atom": 50, "magnetic_order": "none"}, "notes_on_the_results": {"notes": ["The free electrons' plasma energy is 2.21 eV (2.5 across c and 1.6 along c). The plasmon is given for light polarised across c, where the crystal conducts best. That polarisation's ε₁ first rises through zero at 0.29 eV, but with an ε₂ of 52 that is too damped to count as a plasmon. The lowest zero that is sharp, or has little loss, is the plasmon at 20.12 eV.", "Up to 8 eV, the mean ε₂ of the transitions between bands has local peaks of 43 at 0.5 eV and 5.8 at 6.8 eV. For light polarised across c, the ε₂ of the transitions between bands is already over 1 at 0.3 eV, the lowest energy that is looked at, so no onset is given. A clear window, in which it stays under 1 just above the plasmon, is looked for only where the plasmon lies under 5 eV.", "At 633 nm, by axis, ε is 2.0 + 22i across c and 5.4 + 13i along c. Depending on the polarisation, it reflects 54% across c and 42% along c, a contrast of 12 points.", "The absorption of a small sphere of it in water has no strong, clear peak between 0.5 and 5 eV, but rises to 83 μm² per μm³ by 5 eV. The sphere's plasmon needs ε₁ near −3.5 and a small ε₂.", "From 3.15 eV to 5.23 eV, ε₁ is negative for one polarisation and positive for another, and that is the widest of several such stretches. But to count as hyperbolic it has to be larger in size than ε₂ in both, and no such range is 0.05 eV wide. Within that stretch it comes nearest at 4.40 eV, where ε is −2.8 + 5.7i across c and 3.8 + 5.3i along c."]}, "run_times": {"this_property": ["r²SCAN+rVV10 single point with independent-particle optics (12 atoms, 7×7×7 k-mesh, 194 bands, k·p interpolation between the k-points): 44 s on 16 vCPUs (AMD EPYC)."]}}